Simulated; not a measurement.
{"formula": "Cu2ZnSiS4", "space_group": "Pmn2_1", "property": "an insulator's quasiparticle gap, as photoemission measures it", "method": {"name": "G₀W₀, starting from the crystal as relaxed in r²SCAN", "program": "dft", "settings": {"start": "PBE"}, "as_run": ["G₀W₀ from PBE, by the DFT code, on the structure that r²SCAN relaxed in the DFT code, with the screening's full dependence on frequency and without spin–orbit coupling or phonons."], "by_quantity": ["band gap, least direct gap: G₀W₀ from PBE"], "in_general": "One step of many-body perturbation theory corrects a starting functional's band edges for screened exchange and correlation. Excitons, phonons and spin–orbit coupling, which usually lower absorption edges, are left out. Started from r²SCAN it averaged 0.1 eV above 24 simple solids' measured gaps, and started from HSE06 0.3, scattering by 0.2. Those tests extrapolated the basis, where this calculation takes the DFT code's correction for it, and their errors needn't hold where compact d or f levels form a band edge. The DFT code calculates the quasiparticle levels. Our own scripts extrapolate them in k-points, apply the DFT code's correction for the incomplete basis, interpolate the corrections onto the crystal's denser bands, and for heavy atoms may estimate spin–orbit coupling from its effect in r²SCAN.", "caveats": ["One step of GW depends on its start. From PBE it usually leaves gaps too narrow, most with shallow filled d levels, or where it more than doubles PBE's gap."]}, "notes": ["G₀W₀ from PBE, by the DFT code, on the structure that r²SCAN relaxed in the DFT code, with the screening's full dependence on frequency and without spin–orbit coupling or phonons."], "caution": "Some of these results are doubtful; see the notes after them.", "structure": {"cell": {"a": 7.311, "b": 6.41, "c": 6.116}, "sites": [["Cu", "4b", 0.248, 0.1717, 0], ["Zn", "2a", 0, 0.3483, 0.4908], ["Si", "2a", 0, 0.6702, 0.9897], ["S", "2a", 0, 0.3553, 0.8738], ["S", "2a", 0, 0.6804, 0.3405], ["S", "4b", 0.2371, 0.8341, 0.8712]], "relaxed_in": "r²SCAN", "starting_structure": "a measured one from the Crystallography Open Database"}, "values": {"band_gap_by_G₀W₀_from_PBE_in_eV": 2.69, "least_direct_gap_by_G₀W₀_from_PBE_in_eV": 2.69, "excess_of_the_least_direct_gap_over_the_band_gap_by_G₀W₀_from_PBE_in_eV": 0}, "notes_on_the_results": {"notes": ["Band gap by G₀W₀: 2.69 eV, direct, at Γ.", "In PBE, G₀W₀'s two edge states lie 1.39 eV apart. With bare exact exchange in place of PBE's exchange and correlation they would lie 11.1 eV apart, so screening takes back 8.4 eV. The quasiparticles' weights Z are 0.72 at the top and 0.78 at the bottom.", "Convergence: 16 k-points, with the screening and the empty bands cut off at 100 eV, give an unconverged 2.23 eV between the final edge states. Extrapolating the mesh, from 8 and 16 points, changes that by +0.05 eV. The DFT code's own correction for the incomplete basis, taken from two further runs on that finer mesh, one without it and one with it and with the program's own choice of bands and screening cutoff, changes those states' separation by +0.41 eV. The numerical error is about ±0.25 eV, mostly from the basis. That error's share from the basis isn't measured for this crystal, but is taken as 40% of the correction, and at least 0.25 eV.", "The compact d levels of Cu and Zn converge very slowly with the basis in GW, so where they form a band edge, the gap rests on the DFT code's correction for that basis, and may be off by a few tenths of an eV. But its accuracy isn't established for Zn, where the error may be larger. Spin–orbit coupling changes r²SCAN's gap by under 0.02 eV."], "on_the_method": {"caveats": ["The compact d levels of Cu and Zn converge very slowly with the basis in GW, so where they form a band edge, the gap rests on the DFT code's correction for that basis, and may be off by a few tenths of an eV. But its accuracy isn't established for Zn, where the error may be larger.", "The numerical error is about ±0.25 eV, mostly from the basis. That error's share from the basis isn't measured for this crystal, but is taken as 40% of the correction, and at least 0.25 eV."], "uncertainty_of_the_calculation": {"band gap": "0.25 eV"}}}, "run_times": {"this_calculation": ["G₀W₀@PBE quasiparticle energies with their ground state, 2 runs (16 atoms, 729 bands, 100 eV screening cutoff): 3.9 min (8 k-points) and 8.4 min (16 k-points) on 4 vCPUs (AMD EPYC).", "G₀W₀@PBE quasiparticle energies without the basis correction, with their ground state (16 atoms, 16 k-points, 729 bands, 100 eV screening cutoff): 1.8 min on 4 vCPUs (Intel Xeon).", "G₀W₀@PBE quasiparticle energies with the basis correction, with their ground state (16 atoms, 16 k-points, 454 bands, 101 eV screening cutoff): 1.8 min on 4 vCPUs (Intel Xeon).", "r²SCAN single point with band energies (16 atoms, 36 k-points, bands at 2 k-points): 15 s on 4 vCPUs (AMD EPYC).", "r²SCAN+SOC single point with band energies (16 atoms, 36 k-points, with a search for the band edges over many further k-points): 55 s on 16 vCPUs (Intel Xeon).", "Together these used 79 vCPU-minutes."]}}